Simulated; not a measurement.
{"formula": "V3Al", "space_group": "P4/mmm", "property": "magnetocrystalline anisotropy and orbital moments", "method": {"name": "r²SCAN with spin–orbit coupling, in the projected form, by second variation, summed by tetrahedra, without the spins' canting", "program": "dft", "known_error": "On 20 ferromagnetic metals in our tests, given their measured structures and orders, it had the measured easy direction for 16 and the anisotropy constant within a factor of two for 10, but another order can reverse its sign. r²SCAN has no unique form for spins that can tilt. On 60 random magnets with small cells, in the DFT code but with smearing, older PAW data and coarser k-meshes, the spin–orbit part in its multicollinear form, which we trust less, differed from the projected form's by a median of 21%, and had the other sign for 6."}, "notes": ["The anisotropy is for 0 K, and includes the dipolar energy. We haven't tested the orbital moments against measurements.", "The remaining notes are on the crystal's structure and ground state.", "r²SCAN can give a metal moments that are too large, or that the real one lacks, and can choose the wrong order.", "r²SCAN's large moments on V made several metals' volumes over 5% too large in our tests."], "caution": "The crystal's structure or ground state is in some doubt; see the notes after the results.", "values": {"anisotropy_constant_MJ_per_m3": -0.0055, "anisotropy_energy_meV_per_magnetic_atom": -0.001, "easy_plane_at_right_angles_to": "c", "direction_is_clear_of_the_k_point_error": true, "orbital_moments_μB": {"spins along c": {"V2": -0.019}, "spins along a": {"V2": -0.02}}}, "structure": {"cell": {"a": 4.235, "c": 3.167}, "sites": [["V", "1a", 0, 0, 0], ["V", "2e", 0, 0.5, 0.5], ["Al", "1c", 0.5, 0.5, 0]], "relaxed_in": "r²SCAN", "starting_structure": "a calculated one from the Alexandria database"}, "ground_state": {"method": "r²SCAN", "program": "dft", "energy_above_hull_meV_per_atom": 63, "magnetic_order": "antiferromagnetic"}, "notes_on_the_results": {"notes": ["In the calculated order, spins are opposed in all of the V2–V2 pairs at 2.99 Å and in all at 3.17 Å. An element's sites are numbered as they come in the structure. The real crystal's pattern can be another.", "Spin–orbit coupling is added to the collinear state by second variation. In r²SCAN the spin moments within atomic spheres are V2 ±1.75 μB.", "The spins lie in the plane at right angles to c. Along c they cost 0.0010 meV per magnetic atom more, so K = −0.0055 MJ/m³, to within about 0.0021 from the k-points and how they are summed.", "In meV per magnetic atom, the energy along a less that along c is made of −0.0046 from spin–orbit coupling in second variation with smearing, −0.0005 from removing the smearing and +0.0041 from the dipolar fields between the atoms (without a sample's shape). Half the change in each element's spin–orbit energy is V −0.0042, Al −0.0003. That splits what two elements cause together equally between them, and would add up to the first part if second order were exact.", "Orbital moments are means over a site's atoms, projected on orthogonalised (Löwdin) atomic orbitals, in second variation, and positive where parallel to the atom's spin.", "The dipolar part is summed over the spin density of the run without spin–orbit coupling. It leaves out each atom's field on itself, taking an atom to be all the points that lie nearest to it. With touching spheres as the atoms, it would be +0.0045 meV per magnetic atom, in place of +0.0041.", "In its projected form, r²SCAN sees the spin density only along the direction that is being tested, so a tilt of the spins away from that direction has no exchange field. Symmetry lets the spins cant when they lie along some of these directions. The projected form leaves out the energy of that canting, which can exceed the whole anisotropy, and reverse its sign.", "The finest k-mesh has 3,456 points. The directions' energies are summed on it by tetrahedra, which have no smearing but converge more slowly with the k-mesh. The density, the spin and orbital moments and the elements' shares have a Gaussian smearing of 0.1 eV. The PAW data and the cutoff, of 429 eV, are the defaults of the DFT code.", "The remaining notes are on the crystal's structure and ground state.", "The crystal lies 63 meV per atom above another structure of this formula, one from our own calculations in space group Fm-3m."]}, "run_times": {"this_property": ["r²SCAN single point (8 atoms, 432 k-points, spin-polarised): 24 s on 4 vCPUs (Intel Xeon).", "NumPy and SciPy, dipolar sum over the spin density: 5 s on 4 vCPUs (Intel Xeon).", "r²SCAN single point with force-theorem magnetic anisotropy, continued from the converged state (8 atoms, 432 k-points, 3,456-point k-mesh for the non-self-consistent bands, spin-polarised): 3.4 min on 4 vCPUs (Intel Xeon).", "Together these used 15 vCPU-minutes."]}}